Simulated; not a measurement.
{"material": "Pm-3n Cr₃Si(110) on Pnma MoGe₂(001)", "family": "joints between two conductors", "design": {"substrate": "MoGe2", "film": "Cr3Si", "fit": 1}, "method": "One abrupt interface between two stoichiometric slabs in vacuum, at 0 K, with the film strained to the substrate. Indices are on the axes of each space group's standard setting. Each crystal was relaxed beforehand in r²SCAN+rVV10 in VASP. The learned potential PET-MAD ranked its faces and endings, and with D3 chose the arrangement, and but for magnetic metals and some other magnets set the film's thinning and inner displacements and each slab's far face, which DFT holds as they are. r²SCAN+rVV10 in our DFT code (PAW, 480 eV, dipole correction) relaxed up to 6 Å on each side of the interface, and the same atoms of each slab alone, for up to three pairs of endings. The values are those of the pair with the highest work of separation less the cost of its two cuts, which is the potential's less what the bare slabs gain in DFT.", "check_against_measurements": {"summary": "The works were compared with published values for 30 pairs. The 6 pairs of solid elements, whose values rest on estimated surface energies, were 0.27 J/m² off (root mean square), but the 24 of a metal on a carbide, nitride or boride, mostly measured as liquid drops and then raised by 28% (the median by which the solid metals' calculated surface energies exceed their liquids' measured surface tensions), were 1.3 J/m² too high on average, and their differences hardly beat predicting none (1.15 against 1.26 J/m²). The work functions of 41 faces, nearly all of elements, were 0.31 eV off, and 0.11 eV too low on average. Works between other compounds, and the distance, are unchecked. About a fifth of the library was added after this comparison: most of its magnets, ordered alloys and semimetals, every crystal of over 24 atoms, and those with Pr, Nd or a noble gas.", "properties": {"work of separation": {"bar": "missed, with an error in a change of 1.18 J/m², against a bar of 0.45 and 1.44 for predicting no change", "least_change_taken_as_resolved": "1.45 J/m²"}, "contact potential": {"bar": "missed, with an error in a change of 0.41 eV, against a bar of 0.30 and 0.82 for predicting no change", "least_change_taken_as_resolved": "0.45 eV"}}}, "warnings": ["Nothing tests how far the two crystals would react in time, or whether this interface could be grown. Other faces, endings or oxygen contents can give very different values."], "caution": "Some of these results are doubtful; see the notes after them.", "substrate": {"formula": "MoGe2", "space_group": "Pnma", "lattice_lengths_A": [6.334, 3.451, 8.56], "face": "(001)", "cells_in_the_ending": 1, "outer_planes_before_relaxing": "Ge, Mo at 0.3 Å, Mo at 1.7 Å, Ge at 2.0 Å", "on_the_relaxed_bare_face": "each element's outermost atom lies at a depth of 0.0 Å for Ge and 0.3 Å for Mo", "bare_work_function_eV": 4.28}, "film": {"formula": "Cr3Si", "space_group": "Pm-3n", "lattice_lengths_A": [4.466, 4.466, 4.466], "face": "(110)", "cells_in_the_ending": 1, "outer_planes_before_relaxing": "Cr₂, Cr₂ at 0.8 Å, Cr₂ at 1.6 Å, Si₂ at 2.4 Å", "on_the_relaxed_bare_face": "each element's outermost atom lies at a depth of 0.0 Å for Cr and 2.3 Å for Si", "note": "The lattice lengths are the unstrained crystal's, and the bare levels the strained film's.", "bare_work_function_eV": 4.13}, "fit": "3 cells of Cr₃Si(110) on 4 of MoGe₂(001), with [1-10] along [100], in 87.4 Å² and 168 atoms; the film is strained by +3.0% and +0.3% in the plane and −0.6% along its normal", "values": {"work_of_separation_J_per_m2": 5.17, "shortest_distance_across_A": 2.38, "contact_potential_eV": -0.14}, "standard_errors": {}, "definitions": {"work_of_separation_J_per_m2": "The energy to part the interface into two relaxed slabs, with the film still strained.", "shortest_distance_across_A": "The shortest distance between an atom of the substrate and one of the film.", "contact_potential_eV": "The film's work function less the substrate's, on the bare faces that join."}, "search": ["the learned potential PET-MAD, with D3's dispersion, relaxed 64 placings of 6 pairs of endings, and has a work of separation of 5.35 J/m² for this one", "MoGe₂ ends, before relaxing and in one cell of its face, in Ge, Mo at 0.3 Å, Mo at 1.7 Å, Ge at 2.0 Å", "Cr₃Si ends, before relaxing and in one cell of its face, in Cr₂, Cr₂ at 0.8 Å, Cr₂ at 1.6 Å, Si₂ at 2.4 Å"], "other_endings": ["in the same DFT with MoGe₂ ending in Ge, Ge at 0.7 Å, Ge at 1.5 Å, Mo at 1.8 Å, which ranks 0.65 J/m² behind: contact potential −0.45 eV and work of separation 4.50 J/m², with a bare work function of 4.58 eV for MoGe₂ and Cr–Ge nearest across (its joined cell's furthest atom, of Ge, moved 2.41 Å; less sure, for a rearranged joined cell, a rearranged bare slab and the start of a reaction or of mixing)", "in the same DFT with Cr₃Si ending in Si, Cr₂ at 0.8 Å, Cr₂ at 1.6 Å, Cr₂ at 2.4 Å (the cut goes through a plane of Si₂, and leaves it partly filled, with Si), which ranks 0.86 J/m² behind: contact potential +0.48 eV and work of separation 4.31 J/m², with a bare work function of 4.76 eV for Cr₃Si and Cr–Ge nearest across (its joined cell's furthest atom, of Ge, moved 0.61 Å)"], "bonding": "shortest distance across 2.38 Å (Cr–Ge, the film's atom first); contacts within 1.17 times their covalent radii and 0.7 Å of both atoms' shortest: Cr–Ge 28.6 per nm² at 2.38–2.99 Å, Cr–Mo 21.7 per nm² at 2.42–3.21 Å", "structure": {"cell_A": [[0.0, 6.334, 0.0], [-13.805, 0.0, 0.0], [0.0, 0.0, 38.4]], "symbols": "Ge Ge Ge Mo Mo Ge Ge Ge Ge Mo Mo Ge Ge Ge Ge Mo Mo Ge Ge Ge Ge Mo Mo Ge Ge Ge Ge Mo Mo Ge Ge Ge Ge Mo Mo Ge Ge Ge Ge Mo Mo Ge Ge Ge Ge Mo Mo Ge Ge Ge Ge Mo Mo Ge Ge Ge Ge Mo Mo Ge Ge Ge Ge Mo Mo Ge Ge Ge Ge Mo Mo Ge Si Si Cr Cr Cr Cr Cr Cr Si Si Cr Cr Cr Cr Cr Cr Si Si Cr Cr Cr Cr Cr Cr Si Si Cr Cr Cr Cr Cr Cr Si Si Cr Cr Cr Cr Cr Cr Si Si Cr Cr Cr Cr Cr Cr Si Si Cr Cr Cr Cr Cr Cr Si Si Cr Cr Cr Cr Cr Cr Si Si Cr Cr Cr Cr Cr Cr Si Si Cr Cr Cr Cr Cr Cr Si Si Cr Cr Cr Cr Cr Cr Si Si Cr Cr Cr Cr Cr Cr", "substrate_atoms": 72, "positions_from_the_learned_potential_A": [[-9.48, 5.47, 6.77], [-7.76, 0.85, 7.52], [-9.49, 2.87, 8.56], [-7.76, 4.8, 8.78], [-7.76, 1.59, 10.07], [-9.49, 5.93, 10.4], [-7.76, 4.04, 11.22], [-9.49, 2.31, 11.91], [-7.77, 0.4, 12.69], [-9.49, 4.75, 13.03], [-9.47, 1.58, 14.38], [-7.76, 3.56, 14.69], [-9.45, 5.45, 15.54], [-7.77, 0.89, 16.3], [-9.54, 2.84, 16.98], [-7.77, 4.81, 17.47], [-7.98, 1.78, 18.79], [-10.24, 5.89, 19.18], [-6.03, 5.47, 6.77], [-4.31, 0.85, 7.52], [-6.04, 2.87, 8.56], [-4.31, 4.8, 8.78], [-4.31, 1.59, 10.07], [-6.04, 5.93, 10.4], [-4.31, 4.04, 11.22], [-6.04, 2.31, 11.91], [-4.31, 0.4, 12.69], [-6.04, 4.75, 13.03], [-6.04, 1.58, 14.44], [-4.32, 3.56, 14.69], [-6.04, 5.48, 15.58], [-4.31, 0.89, 16.3], [-6.04, 2.84, 17.24], [-4.31, 4.81, 17.47], [-4.09, 1.78, 18.79], [-6.04, 6.11, 19.04], [-2.58, 5.47, 6.77], [-0.85, 0.85, 7.52], [-2.59, 2.87, 8.56], [-0.86, 4.8, 8.78], [-0.86, 1.59, 10.07], [-2.59, 5.93, 10.4], [-0.86, 4.04, 11.22], [-2.59, 2.31, 11.91], [-0.86, 0.4, 12.69], [-2.59, 4.75, 13.03], [-2.61, 1.58, 14.38], [-0.87, 3.56, 14.65], [-2.63, 5.45, 15.54], [-0.87, 0.78, 16.11], [-2.54, 2.85, 16.98], [-0.76, 4.7, 17.27], [-0.75, 1.65, 18.47], [-1.85, 5.89, 19.17], [-12.93, 5.47, 6.77], [-11.21, 0.85, 7.52], [-12.94, 2.87, 8.56], [-11.22, 4.8, 8.78], [-11.21, 1.59, 10.07], [-12.94, 5.93, 10.4], [-11.22, 4.04, 11.22], [-12.94, 2.31, 11.91], [-11.22, 0.4, 12.69], [-12.94, 4.75, 13.03], [-12.94, 1.55, 14.3], [-11.2, 3.56, 14.65], [-12.94, 5.46, 15.45], [-11.21, 0.78, 16.11], [-12.94, 2.72, 16.67], [-11.32, 4.7, 17.27], [-11.34, 1.65, 18.47], [-12.94, 3.43, 19.21], [-12.94, 2.77, 31.63], [-1.44, 5.97, 31.63], [-1.44, 2.04, 30.97], [-12.94, 0.36, 30.98], [-0.29, 4.36, 30.15], [-2.59, 4.37, 30.15], [-1.44, 0.47, 29.39], [-12.94, 1.93, 29.39], [-12.94, 5.95, 28.61], [-1.44, 2.78, 28.61], [-1.44, 5.15, 27.84], [-12.95, 3.58, 27.83], [-0.29, 1.2, 27.04], [-2.59, 1.19, 27.04], [-1.44, 3.57, 26.26], [-12.95, 5.16, 26.26], [-12.95, 2.78, 25.49], [-1.44, 5.95, 25.49], [-1.44, 1.99, 24.71], [-12.95, 0.4, 24.72], [-0.29, 4.38, 23.92], [-2.59, 4.35, 23.92], [-1.45, 0.41, 23.14], [-12.95, 2.04, 23.13], [-12.94, 5.95, 22.36], [-1.45, 2.82, 22.35], [-1.46, 5.15, 21.56], [-12.94, 3.65, 21.6], [-0.32, 1.22, 20.88], [-2.61, 1.21, 20.87], [-1.56, 3.51, 19.96], [-12.96, 5.74, 19.85], [-3.74, 2.77, 31.63], [-6.04, 5.97, 31.63], [-6.04, 2.04, 30.97], [-3.74, 0.36, 30.98], [-4.89, 4.36, 30.15], [-7.19, 4.37, 30.15], [-6.04, 0.47, 29.39], [-3.74, 1.93, 29.39], [-3.74, 5.95, 28.61], [-6.04, 2.78, 28.61], [-6.04, 5.15, 27.84], [-3.74, 3.58, 27.83], [-4.89, 1.2, 27.04], [-7.19, 1.19, 27.04], [-6.04, 3.57, 26.26], [-3.74, 5.16, 26.26], [-3.74, 2.78, 25.49], [-6.04, 5.95, 25.49], [-6.04, 1.98, 24.7], [-3.74, 0.41, 24.7], [-4.9, 4.34, 23.92], [-7.19, 4.34, 23.92], [-6.04, 0.39, 23.16], [-3.74, 1.97, 23.15], [-3.73, 5.9, 22.39], [-6.04, 2.81, 22.34], [-6.04, 5.1, 21.49], [-3.75, 3.55, 21.43], [-4.91, 1.15, 20.97], [-7.18, 1.15, 20.97], [-6.05, 3.48, 19.85], [-3.93, 5.18, 20.06], [-8.34, 2.77, 31.63], [-10.64, 5.97, 31.63], [-10.64, 2.04, 30.97], [-8.34, 0.36, 30.98], [-9.5, 4.36, 30.15], [-11.79, 4.37, 30.15], [-10.64, 0.47, 29.39], [-8.34, 1.93, 29.39], [-8.34, 5.95, 28.61], [-10.64, 2.78, 28.61], [-10.64, 5.15, 27.84], [-8.34, 3.58, 27.83], [-9.49, 1.2, 27.04], [-11.79, 1.19, 27.04], [-10.64, 3.57, 26.26], [-8.34, 5.16, 26.26], [-8.34, 2.78, 25.49], [-10.64, 5.95, 25.49], [-10.64, 1.99, 24.71], [-8.35, 0.41, 24.7], [-9.49, 4.35, 23.92], [-11.79, 4.38, 23.92], [-10.64, 0.41, 23.14], [-8.34, 1.97, 23.15], [-8.35, 5.9, 22.39], [-10.63, 2.82, 22.36], [-10.63, 5.15, 21.57], [-8.33, 3.55, 21.43], [-9.48, 1.21, 20.87], [-11.77, 1.22, 20.88], [-10.52, 3.51, 19.96], [-8.15, 5.18, 20.05]], "relaxed_positions_A": [[-9.48, 5.47, 6.77], [-7.76, 0.85, 7.52], [-9.49, 2.87, 8.56], [-7.76, 4.8, 8.78], [-7.76, 1.59, 10.07], [-9.49, 5.93, 10.4], [-7.76, 4.04, 11.22], [-9.49, 2.31, 11.91], [-7.77, 0.4, 12.69], [-9.49, 4.75, 13.03], [-9.46, 1.58, 14.38], [-7.75, 3.56, 14.7], [-9.45, 5.43, 15.56], [-7.78, 0.88, 16.3], [-9.52, 2.84, 16.98], [-7.73, 4.79, 17.5], [-7.94, 1.81, 18.78], [-10.32, 5.93, 19.22], [-6.03, 5.47, 6.77], [-4.31, 0.85, 7.52], [-6.04, 2.87, 8.56], [-4.31, 4.8, 8.78], [-4.31, 1.59, 10.07], [-6.04, 5.93, 10.4], [-4.31, 4.04, 11.22], [-6.04, 2.31, 11.91], [-4.31, 0.4, 12.69], [-6.04, 4.75, 13.03], [-6.04, 1.58, 14.43], [-4.33, 3.56, 14.7], [-6.04, 5.49, 15.57], [-4.3, 0.88, 16.3], [-6.04, 2.83, 17.14], [-4.35, 4.79, 17.5], [-4.14, 1.81, 18.78], [-6.04, 6.14, 19.07], [-2.58, 5.47, 6.77], [-0.85, 0.85, 7.52], [-2.59, 2.87, 8.56], [-0.86, 4.8, 8.78], [-0.86, 1.59, 10.07], [-2.59, 5.93, 10.4], [-0.86, 4.04, 11.22], [-2.59, 2.31, 11.91], [-0.86, 0.4, 12.69], [-2.59, 4.75, 13.03], [-2.62, 1.58, 14.38], [-0.88, 3.56, 14.66], [-2.63, 5.43, 15.56], [-0.88, 0.78, 16.12], [-2.56, 2.84, 16.98], [-0.75, 4.67, 17.29], [-0.74, 1.7, 18.47], [-1.76, 5.93, 19.22], [-12.93, 5.47, 6.77], [-11.21, 0.85, 7.52], [-12.94, 2.87, 8.56], [-11.22, 4.8, 8.78], [-11.21, 1.59, 10.07], [-12.94, 5.93, 10.4], [-11.22, 4.04, 11.22], [-12.94, 2.31, 11.91], [-11.22, 0.4, 12.69], [-12.94, 4.75, 13.03], [-12.94, 1.56, 14.3], [-11.2, 3.56, 14.66], [-12.94, 5.47, 15.46], [-11.2, 0.78, 16.12], [-12.94, 2.69, 16.66], [-11.33, 4.67, 17.29], [-11.34, 1.7, 18.47], [-12.94, 3.48, 19.24], [-12.94, 2.83, 31.66], [-1.44, 6.02, 31.66], [-1.44, 2.1, 31.0], [-12.94, 0.41, 31.01], [-0.29, 4.42, 30.17], [-2.59, 4.42, 30.18], [-1.44, 0.53, 29.42], [-12.94, 1.99, 29.42], [-12.94, 6.0, 28.64], [-1.44, 2.84, 28.64], [-1.44, 5.21, 27.87], [-12.94, 3.64, 27.86], [-0.29, 1.25, 27.07], [-2.59, 1.25, 27.07], [-1.44, 3.62, 26.29], [-12.94, 5.22, 26.29], [-12.94, 2.84, 25.52], [-1.44, 6.0, 25.52], [-1.44, 2.05, 24.72], [-12.94, 0.47, 24.73], [-0.29, 4.43, 23.95], [-2.59, 4.41, 23.94], [-1.45, 0.47, 23.16], [-12.94, 2.1, 23.16], [-12.94, 6.03, 22.38], [-1.44, 2.88, 22.36], [-1.44, 5.2, 21.58], [-12.94, 3.74, 21.62], [-0.3, 1.29, 20.9], [-2.61, 1.25, 20.89], [-1.62, 3.53, 19.97], [-12.94, 5.79, 19.86], [-3.74, 2.83, 31.66], [-6.04, 6.02, 31.66], [-6.04, 2.1, 31.0], [-3.74, 0.41, 31.01], [-4.89, 4.42, 30.17], [-7.19, 4.42, 30.18], [-6.04, 0.53, 29.42], [-3.74, 1.99, 29.42], [-3.74, 6.0, 28.64], [-6.04, 2.84, 28.64], [-6.04, 5.21, 27.87], [-3.74, 3.64, 27.86], [-4.89, 1.25, 27.07], [-7.19, 1.25, 27.07], [-6.04, 3.62, 26.29], [-3.74, 5.22, 26.29], [-3.74, 2.84, 25.52], [-6.04, 6.0, 25.52], [-6.04, 2.02, 24.72], [-3.74, 0.48, 24.72], [-4.89, 4.4, 23.94], [-7.19, 4.4, 23.94], [-6.04, 0.42, 23.17], [-3.73, 2.04, 23.16], [-3.73, 5.93, 22.39], [-6.04, 2.88, 22.36], [-6.04, 5.16, 21.5], [-3.76, 3.59, 21.42], [-4.91, 1.21, 21.0], [-7.17, 1.21, 21.0], [-6.04, 3.46, 19.88], [-3.89, 5.26, 20.04], [-8.34, 2.83, 31.66], [-10.64, 6.02, 31.66], [-10.64, 2.1, 31.0], [-8.34, 0.41, 31.01], [-9.49, 4.42, 30.17], [-11.79, 4.42, 30.18], [-10.64, 0.53, 29.42], [-8.34, 1.99, 29.42], [-8.34, 6.0, 28.64], [-10.64, 2.84, 28.64], [-10.64, 5.21, 27.87], [-8.34, 3.64, 27.86], [-9.49, 1.25, 27.07], [-11.79, 1.25, 27.07], [-10.64, 3.62, 26.29], [-8.34, 5.22, 26.29], [-8.34, 2.84, 25.52], [-10.64, 6.0, 25.52], [-10.64, 2.05, 24.72], [-8.34, 0.48, 24.72], [-9.5, 4.41, 23.94], [-11.79, 4.43, 23.95], [-10.64, 0.47, 23.16], [-8.35, 2.04, 23.16], [-8.35, 5.93, 22.39], [-10.64, 2.88, 22.36], [-10.64, 5.2, 21.58], [-8.32, 3.59, 21.42], [-9.47, 1.25, 20.89], [-11.78, 1.29, 20.9], [-10.46, 3.53, 19.97], [-8.19, 5.26, 20.04]], "largest_force_eV_per_A": 0.058}, "notes_on_the_results": {"warnings": ["The joined cell has rearranged, moving an atom of Ge in MoGe₂ by 2.5 Å, and another search could end elsewhere."]}, "run_times": ["structure search with the learned potential PET-MAD and D3 (168 atoms): 554 s on 16 vCPUs (AMD EPYC).", "r²SCAN+rVV10 relaxation of a slab in our DFT code, 7 runs (72 to 168 atoms): 204 to 2,553 s each on 16 vCPUs (AMD EPYC, Intel Xeon).", "r²SCAN+rVV10 single point of a slab in our DFT code, 7 runs (72 to 168 atoms): 66 to 895 s each on 16 vCPUs (Intel Xeon)."]}